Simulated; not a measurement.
{"conductor": "NiSi (MnP type)", "space_group": "Pnma", "boundary": "(021) twin boundary", "disorientation_deg": 34, "series": ["The resistance of grain boundaries in NiSi (MnP type): twins by 180° about the boundary's normal", "The resistance of the (021) twin boundary in MnP type conductors"], "method": "Landauer transmission at zero bias between two semi-infinite perfect crystals, from plane-wave PAW DFT in our DFT code, in r²SCAN, PBEsol and LAK (the meta-GGA of Lebeda, Aschebrock and Kümmel), all on one structure. The junction's potential comes from a slab of 244 atoms, with about 15 Å or more of each crystal, k-points that span 57 Å or more, Fermi–Dirac occupations at 300 K and no search for lower electronic states. Each crystal's potential comes from a bulk run of its own. The plane waves fade out smoothly around 480 eV in r²SCAN, 360 eV in PBEsol and 570 eV in LAK. The conductance per area, G, is averaged over the electrons' energies at 300 K, with the atoms at rest, and is summed over 636 inequivalent k-points in r²SCAN, which the program refined. With G₁ and G₂ the perfect crystals' ballistic conductances, the specific resistance is 1/G − (1/G₁ + 1/G₂)/2, a formula that takes the arriving electrons' directions to be randomised. 1 fΩ m² is 10⁻¹⁵ Ω m². In r²SCAN, PBEsol and LAK we left out the program's second self-consistent run, at 300 K and on refined k-points.", "structure_found_by": "The clean boundary is flat, ordered and at 0 K. 4,011 trials on interatomic potentials, ranked by the learned potential PET-MAD, proposed its forms, at the crystal's own composition. r²SCAN relaxed the best in a periodic bicrystal, whose boundaries are about 13 Å apart, and this is the lowest that ended soundly, or the simplest that ties with it. It was then set between two perfect crystals at r²SCAN's lattice, which were held at the offset of that bicrystal's grains, and r²SCAN relaxed the 19 Å between them again, in a slab with about 7 Å or more of each.", "tests": "On 15 ordered grain boundaries in 11 conductors, 25 Å of each crystal in the slab changed the resistance by at most 0.5%. Relaxing a region about 10 Å thicker around each of those boundaries changed its resistance by at most 2%. As a second code, SIESTA with TBtrans repeated 200 of our smaller ordered boundaries in PBEsol, on the same structures and by the same formula. Of those, 95 had a guest, and 183 were drawn at random. It gave no result on 2 more. Our DFT code's whole resistance differed from SIESTA's by a median 1.3%, and by at most 20%.", "lab_check": "We found no usable measurement of the resistance of a boundary or fault in such a compound. On elemental metals' clean boundaries this method missed its lab check, as in earlier studies, since real polycrystals resisted up to several times as much.", "results": {"r²SCAN": {"specific_resistance_fOhm_m2": 2.51, "conductance_per_fOhm_m2": 0.2342, "perfect_crystal's_ballistic_conductance_per_fOhm_m2": 0.568, "percent_of_channels_reflected": 58.8, "program's_estimate_of_the_k_sum's_error_in_the_conductance_percent": 0.8}, "PBEsol": {"specific_resistance_fOhm_m2": 2.35, "conductance_per_fOhm_m2": 0.2449, "perfect_crystal's_ballistic_conductance_per_fOhm_m2": 0.577, "percent_of_channels_reflected": 57.6, "program's_estimate_of_the_k_sum's_error_in_the_conductance_percent": 0.7}, "LAK": {"specific_resistance_fOhm_m2": 2.62, "conductance_per_fOhm_m2": 0.2275, "perfect_crystal's_ballistic_conductance_per_fOhm_m2": 0.564, "percent_of_channels_reflected": 59.7, "program's_estimate_of_the_k_sum's_error_in_the_conductance_percent": 0.8}}, "range_across_methods_as_percent_of_their_mean": 10.9, "resistivity_that_one_such_boundary_across_a_line_every_10_nm_would_add_uOhm_cm": {"r²SCAN": 25.1, "PBEsol": 23.5, "LAK": 26.2}, "copper_calculated_likewise": {"boundary": "Σ5 (210)[001] symmetric tilt boundary", "specific_resistance_fOhm_m2": {"r²SCAN": 0.142, "PBEsol": 0.14, "LAK": 0.146}, "this_boundary's_over_that": {"r²SCAN": 18, "PBEsol": 17, "LAK": 18}}, "the_boundary": {"about": "In r²SCAN, for the clean boundary in the periodic bicrystal. A bond joins unlike atoms within 2.94 Å. An atom is disturbed if its neighbours lie, as a root mean square, over a tenth of the shortest bond from their places in either grain.", "lattice_constants_A": [5.111, 3.345, 5.569], "energy_J_m2": 1.209, "excess_volume_A3_per_A2": 0.02, "repeat's_area_A2": 59.4, "the_boundary's_plane_is": "a glide plane", "disturbed_atoms_per_nm2": 57.2, "net_bonds_missing_per_nm2": 3.4, "shortest_distances_A": {"bicrystal": {"Ni–Ni": 2.51, "Ni–Si": 2.21, "Si–Si": 2.45}, "bulk": {"Ni–Ni": 2.64, "Ni–Si": 2.26, "Si–Si": 2.65}}}, "its_electrons": {"method": "r²SCAN", "percent_reflected_at_0.15_eV_below_the_Fermi_level_at_it_and_0.15_eV_above": [59, 59, 58], "least_and_most_Bader_charge_e": {"between_the_crystals": {"Ni": [-0.61, -0.33], "Si": [0.37, 0.64]}, "in_the_lower_crystal": {"Si": 0.53, "Ni": -0.53}}}, "structure": {"repeat_in_the_plane_A": [[5.111, 0.0, 0.0], [0.0, 11.6292, 0.0]], "lower_crystal": {"fills_the_heights_below_A": 3.429, "vectors_A": [[5.111, 0.0, 0.0], [0.0, 11.6292, 0.0], [0.0, -5.3336, 1.6017]], "atoms_A": [["Ni", -2.516, 6.993, 4.315], ["Ni", -0.039, 10.141, 5.116], ["Ni", 2.516, 9.489, 5.311], ["Ni", 0.039, 6.341, 4.511], ["Si", -1.642, 10.223, 3.345], ["Si", -0.914, 8.037, 5.747], ["Si", 1.642, 6.259, 6.281], ["Si", 0.914, 8.445, 3.879]]}, "atoms_between_A": [["Ni", 5.071, 3.839, 3.52], ["Ni", 2.512, 3.191, 3.706], ["Si", 0.909, 8.431, 3.876], ["Si", 4.186, 1.735, 4.144], ["Ni", 2.593, 6.983, 4.322], ["Ni", 0.037, 6.328, 4.507], ["Si", 1.645, 11.587, 4.68], ["Si", 3.458, 4.879, 4.954], ["Ni", 5.075, 10.125, 5.117], ["Ni", 2.518, 9.471, 5.288], ["Si", 0.92, 3.102, 5.479], ["Si", 4.2, 8.02, 5.75], ["Ni", 2.595, 1.658, 5.934], ["Ni", 0.034, 0.993, 6.102], ["Si", 1.643, 6.237, 6.29], ["Si", 3.465, 11.168, 6.534], ["Ni", 5.065, 4.787, 6.709], ["Ni", 2.512, 4.153, 6.934], ["Si", 0.924, 9.386, 7.077], ["Si", 4.216, 2.697, 7.346], ["Ni", 2.603, 7.937, 7.503], ["Ni", 0.042, 7.273, 7.719], ["Si", 1.625, 0.864, 7.856], ["Si", 3.497, 5.825, 8.213], ["Ni", 5.063, 11.077, 8.297], ["Ni", 2.524, 10.442, 8.5], ["Si", 0.893, 4.069, 8.707], ["Si", 4.203, 8.986, 8.927], ["Ni", 2.58, 2.548, 9.019], ["Ni", 0.015, 1.919, 9.322], ["Si", 1.655, 7.123, 9.443], ["Si", 3.479, 0.424, 9.858], ["Ni", 5.036, 5.719, 10.052], ["Ni", 2.444, 5.061, 10.08], ["Si", 1.003, 10.357, 10.273], ["Si", 4.114, 3.624, 10.489], ["Ni", 2.615, 8.837, 10.657], ["Ni", 0.111, 8.221, 10.797], ["Si", 1.678, 1.78, 10.933], ["Ni", 5.096, 0.279, 11.594], ["Si", 4.174, 9.897, 11.954], ["Si", 4.09, 6.684, 12.006], ["Si", 0.868, 4.884, 12.003], ["Ni", 2.496, 11.498, 12.047], ["Ni", 2.562, 3.487, 12.193], ["Si", 1.763, 7.506, 12.287], ["Ni", 0.006, 2.685, 12.27], ["Ni", 0.006, 8.5, 13.389], ["Si", 1.763, 1.691, 13.372], ["Ni", 2.562, 9.302, 13.466], ["Ni", 2.496, 5.683, 13.611], ["Si", 0.868, 10.698, 13.656], ["Si", 4.09, 0.87, 13.653], ["Si", 4.174, 4.082, 13.704], ["Ni", 5.096, 6.094, 14.065], ["Si", 1.678, 7.594, 14.726], ["Ni", 0.111, 2.406, 14.862], ["Ni", 2.615, 3.022, 15.002], ["Si", 4.114, 9.438, 15.17], ["Si", 1.003, 4.542, 15.386], ["Ni", 2.444, 10.875, 15.579], ["Ni", 5.036, 11.533, 15.607], ["Si", 3.479, 6.239, 15.801], ["Si", 1.655, 1.309, 16.216], ["Ni", 0.015, 7.734, 16.337], ["Ni", 2.58, 8.363, 16.639], ["Si", 4.203, 3.171, 16.732], ["Si", 0.893, 9.884, 16.952], ["Ni", 2.524, 4.627, 17.159], ["Ni", 5.063, 5.262, 17.361], ["Si", 3.497, 0.01, 17.446], ["Si", 1.625, 6.678, 17.803], ["Ni", 0.042, 1.459, 17.94], ["Ni", 2.603, 2.123, 18.156], ["Si", 4.216, 8.512, 18.313], ["Si", 0.924, 3.572, 18.582], ["Ni", 2.512, 9.967, 18.724], ["Ni", 5.065, 10.602, 18.95], ["Si", 3.465, 5.354, 19.125], ["Si", 1.643, 0.423, 19.369], ["Ni", 0.034, 6.808, 19.557], ["Ni", 2.595, 7.473, 19.725], ["Si", 4.2, 2.205, 19.909], ["Si", 0.92, 8.917, 20.18], ["Ni", 2.518, 3.656, 20.371], ["Ni", 5.075, 4.31, 20.542], ["Si", 3.458, 10.694, 20.705], ["Si", 1.645, 5.773, 20.979], ["Ni", 0.037, 0.513, 21.152], ["Ni", 2.593, 1.169, 21.337], ["Si", 4.186, 7.549, 21.514], ["Si", 0.909, 2.616, 21.783], ["Ni", 2.512, 9.006, 21.953], ["Ni", 5.071, 9.654, 22.139]], "upper_crystal": {"fills_the_heights_above_A": 22.23, "vectors_A": [[-5.111, 0.0, 0.0], [0.0, -11.6292, 0.0], [0.0, 5.3336, 1.6017]], "atoms_A": [["Ni", 7.627, 4.636, 17.144], ["Ni", 5.15, 1.489, 17.945], ["Ni", 2.595, 2.14, 18.141], ["Ni", 5.072, 5.288, 17.34], ["Si", 6.753, 1.407, 16.174], ["Si", 6.025, 3.592, 18.577], ["Si", 3.469, 5.37, 19.111], ["Si", 4.197, 3.184, 16.708]]}}, "run_times": ["r²SCAN relaxation between two leads, in our DFT code (164 atoms): 451 s on 32 vCPUs (Intel Xeon).", "r²SCAN transmission in our DFT code, in which at least one calculation stopped for want of memory (244 atoms): 1,084 s on 32 vCPUs (Intel Xeon).", "r²SCAN transmission in our DFT code (244 atoms): 227 s on one H100.", "PBEsol transmission in our DFT code (244 atoms): 2,513 s on 32 vCPUs (Intel Xeon).", "LAK transmission in our DFT code, in which at least one calculation stopped for want of memory: 1,969 s on 32 vCPUs (Intel Xeon).", "LAK transmission in our DFT code (244 atoms): 273 s on one H100."]}